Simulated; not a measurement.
{"formula": "RbK2GdTa2O8", "space_group": "P-3m1", "property": "magnetic ground state among collinear orders", "method": {"name": "r²SCAN", "program": "dft", "known_error": "On compounds whose moments are Gd's in our tests, it told rightly whether a magnet has a net moment or is an antiferromagnet in 74 of 88, and gave a net moment to 14 of the 68 antiferromagnets. Its competing phases and elements may have used any of our builds. Put on one zero, their energies agreed within 0.13 meV per atom in nine of ten, but about one magnetic run in fifty ended in another state."}, "notes": ["The moments are spins alone, and a site's is that within a sphere whose radius is about 0.4 of its atom's shortest bond.", "The values with spin–orbit coupling rest on a further run, with no atom moved and the spins started along c. All the others leave it out.", "In a wide-gap oxide of Ti, V, Nb, Ta, Mo or W, the gap in r²SCAN is typically 0 to 15% below the measured edge of absorption, by our tests."], "caution": "Some of these results are doubtful; see the notes after them.", "values": {"magnetic_order": "ferromagnetic", "kind_of_order_is_decided_in_this_method": false, "net_moment_μB_per_formula_unit": 7.0, "magnetisation_T": 0.32, "site_moments_μB": {"Gd": 6.86}, "with_spin_orbit": {"sizes_of_spin_moments_μB": {"Gd": 6.83}, "net_spin_moment_μB_per_formula_unit": 6.97}, "without_it_on_the_same_k_points": {"sizes_of_spin_moments_μB": {"Gd": 6.86}, "net_spin_moment_μB_per_formula_unit": 7.0}, "list_of_orders": [{"order": "spins opposed in 2/3 of the Gd–Gd pairs at 6.17 Å and none at 7.72 Å", "energy_meV_per_magnetic_atom": -0.2}, {"order": "spins opposed in 2/3 of the Gd–Gd pairs at 6.17 Å and all at 7.72 Å", "energy_meV_per_magnetic_atom": -0.2}, {"order": "parallel spins", "energy_meV_per_magnetic_atom": 0}, {"order": "spins opposed in none of the Gd–Gd pairs at 6.17 Å and all at 7.72 Å", "energy_meV_per_magnetic_atom": 0.0}]}, "structure": {"cell": {"a": 6.171, "c": 7.725}, "sites": [["Rb", "1a", 0, 0, 0], ["K", "2d", "1/3", "2/3", 0.3271], ["Gd", "1b", 0, 0, 0.5], ["Ta", "2d", "1/3", "2/3", 0.7696], ["O", "2d", "1/3", "2/3", 0.0032], ["O", "6i", 0.1714, 0.8286, 0.6785]], "relaxed_in": "r²SCAN", "starting_structure": "a calculated one from the Open Quantum Materials Database"}, "ground_state": {"method": "r²SCAN", "program": "dft", "energy_above_hull_meV_per_atom": 47}, "notes_on_the_results": {"notes": ["By their coarse meshes of k-points, the list's energies can be several meV off.", "The lowest orders that were compared lie within 1 meV per magnetic atom of each other, so in this method the crystal would order only below about 10 K, if at all, unless other pairs of spins couple more strongly.", "The magnetic order is undecided, since the lowest states are too close to rank with confidence. One of them has opposed spins and no net moment, and the values are for another.", "No state is clearly lower than this one, of those found from four collinear starts. The list's distances and energies, per Gd, are from rougher runs with fewer k-points, on the structure relaxed from parallel spins. With the full k-points, and relaxed only where that promised a gain, the best other state lies 0.2 meV per Gd lower. That is so slight that parallel spins are shown by convention."]}}